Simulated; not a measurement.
{"material": "amorphous SiO₂/largely crystalline HfO₂ with an oxide layer of Tm, at 3.6×10¹⁴ cations/cm²", "family": "thinner and thicker dipole layers between amorphous silica and largely crystalline hafnia", "design": {"dopant": "Tm", "codopant": null, "share": 50, "cations": 4}, "added_cations_1e14_per_cm2": {"Tm": 3.63}, "method": "Learned potentials made this structure. NEP89 quenched the two films, and PET-MAD relaxed them, and then, with every mass set to 25 u, melted the middle of the stack at 5000 K, held it at 3200 K for 4.5 ps, cooled it to 1400 K in 9 ps and then to 100 K, and relaxed it. r²SCAN in our DFT code at 500 eV (PAW, Γ point, dipole correction) then relaxed it for up to 12 steps, towards 0.12 eV/Å. Atoms tagged 0 stayed where the potentials put them, and those tagged 2 moved as one body. The undoped stacks' and crystalline oxides' values were calculated beforehand in our DFT code, with the same PAW files. A threshold shift is the vacuum step of a blank, which is the same stack with a layer of HfO₂, less this stack's. The learned potential is poor for open 4f shells, so it melted Lu in place of Tm, and only the DFT relaxation tells the two apart. There Tm is trivalent, with its 4f electrons held in the core, so their levels are left out of the gap. The blank's layer has as many cations as this one. What HSE06 adds to the blank is taken from a blank with eight. No cell was tested for whether bonds still join the silica to the hafnia.", "check_against_measurements": "At this dose the method failed its check. With La, Al and Y, mean shifts from the blank were 0.165 V off, where predicting no shift gives 0.166, though the three came out in the measured order. From the stack with no layer, which wasn't the check's zero, they were 0.05 V off. The measured values were interpolated or scaled from other doses, and the other elements and quantities are unchecked at this one. No measured shift was compared for Tm.", "limits": "There is no silicon channel, gate metal or fixed charge, and the layer was put at the interface by hand. The potentials have no explicit long-range electrostatics. PET-MAD's energies favour large dipoles more than r²SCAN's do, so it probably exaggerates differences between layers. The slab's free faces can set its gap. The melt's height is fixed by an assumed volume for each oxide, which the added thickness mostly repeats.", "note": "This is one small glass. Its step scatters from glass to glass by 0.6 to 1.2 V, depending on the layer, so only the mean of many is a prediction. A state's shares are as our DFT code divides it among the atoms, and another division would give other shares.", "caution": "Some of these results are doubtful; see the notes after them.", "zero_of_the_shifts": "The blank only adds HfO₂ to HfO₂, which should shift nothing, yet its vacuum step lies 0.21 ± 0.05 V from that of the stack with no layer, for an unknown cause. So the zero of these shifts is unsure by about that much, and those from the blank were mostly more negative than the measured ones. This layer's mean shift is negative from the blank and positive from the stack with no layer, so the calculation doesn't show which way it moves a threshold.", "threshold_shift_of_all_cells_V": {"mean": -0.012, "standard_error": 0.068, "cells": 128, "mean_from_the_stack_with_no_layer": 0.201}, "r2SCAN": {"vacuum_step_hafnia_less_silica_eV": -1.356, "slab_gap_eV": 4.31, "highest_filled_state_shares": {"O": 0.96, "Si": 0.0, "Hf": 0.04, "Tm": 0.01}, "lowest_empty_state_shares": {"O": 0.41, "Si": 0.0, "Hf": 0.58, "Tm": 0.01}, "threshold_shift_V": 0.043, "largest_force_left_eV_per_angstrom": 0.132, "dopants": {"Tm": {"effective_coordination_number": 5.31, "oxygen_bond_angstrom": 2.205, "share_of_its_oxygens_on_Si": 0.43, "share_of_its_oxygens_on_Hf": 0.71}}, "Si_O_Si_bridges": 43, "oxygens_on_one_Si": 10, "O_O_bonds": 0}, "structure_from_the_learned_potentials": {"cell_angstrom": [10.5, 10.5, 28.0], "elements": "O Si O Si O O O Si Si Si Si O O O O O O O Si O O O O O O O O Si Si O O O Si Si Si Si O O O O O Si O Si Si O O Si O O O Si Si Si O O Si O O O O O O O O O O Si Si O O Si O O O O Hf O Hf O Hf O O O O O O O Hf O O O O Hf O Hf Hf Hf Hf Hf O O O O O O O O Hf Hf O O O O O O O O Hf Hf O O Hf O Hf O O Hf O Hf O Hf O O Hf O Hf O Hf Hf O Hf O O O Tm Tm Tm O O Tm O O O", "tags": "1110001101110111100011001101110100101100111100011110000000010000010000011221121111111212211212212211222212111121112221121222222221121121221211221111111111", "positions_angstrom": [[8.915, 7.006, 12.423], [3.849, 9.771, 15.357], [6.051, 2.557, 9.54], [8.991, 2.382, 6.491], [5.299, 9.043, 7.39], [9.316, 6.219, 5.405], [6.083, 8.749, 11.937], [9.392, 1.608, 11.625], [4.609, 7.704, 7.973], [1.227, 3.805, 11.303], [5.099, 2.282, 10.857], [1.835, 10.446, 10.484], [9.418, 9.768, 7.752], [10.035, 0.111, 11.778], [6.965, 5.315, 9.668], [3.549, 7.911, 11.917], [4.281, 5.27, 9.629], [3.86, 3.095, 8.278], [1.38, 1.75, 6.85], [6.755, 5.609, 5.397], [2.319, 3.561, 12.433], [4.788, 7.863, 9.599], [10.026, 8.776, 5.404], [5.055, 3.831, 6.138], [5.364, 3.833, 11.5], [8.364, 1.504, 10.351], [8.08, 2.36, 7.845], [4.966, 7.821, 11.21], [9.34, 5.587, 11.729], [6.426, 6.429, 14.376], [10.437, 7.407, 7.602], [0.098, 2.623, 11.177], [5.292, 5.45, 6.071], [2.692, 6.386, 6.422], [2.707, 0.949, 9.572], [8.342, 5.941, 9.031], [5.638, 6.326, 11.616], [9.506, 5.651, 10.088], [0.071, 2.704, 6.763], [8.96, 0.892, 5.786], [1.887, 4.212, 9.858], [0.622, 9.589, 11.146], [0.346, 5.028, 12.102], [2.431, 7.932, 13.113], [9.948, 10.167, 6.254], [8.339, 5.241, 7.59], [8.464, 3.611, 5.572], [7.346, 1.67, 9.11], [8.587, 1.857, 13.037], [1.164, 8.645, 12.344], [5.693, 1.143, 11.742], [4.161, 2.634, 6.756], [5.199, 0.071, 7.905], [8.218, 5.172, 5.971], [0.951, 0.298, 6.252], [2.693, 2.35, 6.084], [10.4, 7.28, 5.972], [2.547, 5.174, 7.515], [3.906, 0.121, 8.883], [10.391, 8.706, 9.976], [8.208, 7.57, 8.871], [5.4, 6.366, 7.438], [3.919, 6.022, 5.388], [6.625, 0.3, 8.612], [1.715, 1.569, 8.413], [3.516, 2.008, 10.529], [4.995, 1.237, 6.779], [9.597, 8.398, 8.602], [3.162, 4.442, 8.843], [3.12, 7.67, 7.316], [1.366, 6.71, 5.57], [5.625, 5.121, 10.496], [3.137, 2.607, 17.876], [1.836, 9.759, 22.608], [1.837, 6.261, 22.612], [8.217, 4.535, 12.146], [4.693, 2.353, 15.621], [1.834, 2.758, 22.609], [6.835, 9.886, 16.574], [8.44, 5.772, 17.857], [9.567, 1.044, 18.439], [2.579, 7.75, 17.437], [0.318, 2.714, 19.001], [2.808, 0.111, 16.294], [4.771, 0.394, 14.614], [4.241, 4.511, 20.599], [5.491, 9.743, 18.921], [9.49, 4.516, 20.598], [2.986, 8.009, 22.184], [0.143, 9.749, 19.0], [8.203, 10.145, 18.028], [9.494, 8.008, 20.599], [0.225, 2.967, 14.952], [2.983, 1.009, 22.181], [6.762, 1.011, 20.795], [9.973, 4.579, 18.389], [0.4, 9.759, 21.079], [5.651, 6.26, 21.083], [1.397, 9.387, 17.415], [9.116, 7.827, 18.27], [9.487, 1.015, 20.596], [1.516, 4.511, 20.794], [9.527, 9.763, 22.547], [9.525, 2.763, 22.548], [5.07, 6.215, 18.632], [9.529, 6.26, 22.554], [5.431, 2.76, 19.041], [10.313, 8.263, 16.865], [8.776, 2.634, 15.266], [4.351, 4.227, 18.425], [6.766, 4.512, 20.793], [0.945, 4.471, 17.054], [7.857, 4.358, 15.182], [7.343, 7.924, 17.099], [4.237, 1.01, 20.598], [7.088, 6.26, 22.612], [4.278, 9.762, 22.556], [0.428, 0.812, 16.979], [7.261, 7.781, 13.248], [8.232, 1.011, 22.18], [0.106, 6.376, 19.015], [4.278, 6.258, 22.552], [8.237, 8.01, 22.183], [1.521, 8.01, 20.793], [2.983, 4.508, 22.183], [7.084, 2.762, 22.61], [6.768, 8.009, 20.794], [5.647, 2.762, 21.082], [7.087, 9.759, 22.609], [4.2, 0.871, 18.547], [7.681, 0.983, 15.533], [5.649, 9.759, 21.084], [8.99, 2.764, 17.302], [5.463, 1.054, 17.005], [0.398, 2.761, 21.08], [4.848, 8.911, 16.391], [8.235, 4.511, 22.182], [1.512, 1.01, 20.792], [1.395, 2.603, 16.652], [0.4, 6.262, 21.083], [2.922, 9.853, 18.799], [4.204, 8.147, 18.386], [4.243, 8.016, 20.602], [4.274, 2.76, 22.551], [2.138, 6.514, 13.76], [6.823, 5.845, 16.508], [1.625, 4.527, 14.081], [6.606, 4.508, 13.387], [5.904, 2.693, 14.159], [2.861, 3.076, 15.274], [6.675, 0.682, 13.487], [3.022, 8.906, 14.29], [5.227, 4.192, 16.626], [7.26, 9.239, 14.518]]}, "structure_after_r2SCAN": {"cell_angstrom": [10.5, 10.5, 28.0], "elements": "O Si O Si O O O Si Si Si Si O O O O O O O Si O O O O O O O O Si Si O O O Si Si Si Si O O O O O Si O Si Si O O Si O O O Si Si Si O O Si O O O O O O O O O O Si Si O O Si O O O O Hf O Hf O Hf O O O O O O O Hf O O O O Hf O Hf Hf Hf Hf Hf O O O O O O O O Hf Hf O O O O O O O O Hf Hf O O Hf O Hf O O Hf O Hf O Hf O O Hf O Hf O Hf Hf O Hf O O O Tm Tm Tm O O Tm O O O", "tags": "1110001101110111100011001101110100101100111100011110000000010000010000011221121111111212211212212211222212111121112221121222222221121121221211221111111111", "positions_angstrom": [[9.072, 6.998, 12.289], [4.086, 9.536, 15.097], [6.089, 2.599, 9.505], [8.991, 2.382, 6.491], [5.299, 9.043, 7.39], [9.316, 6.219, 5.405], [6.265, 8.75, 11.774], [9.48, 1.564, 11.495], [4.609, 7.704, 7.973], [1.285, 3.753, 11.289], [5.131, 2.273, 10.807], [1.864, 10.432, 10.48], [9.418, 9.768, 7.752], [10.064, 0.057, 11.738], [6.964, 5.368, 9.692], [3.707, 8.118, 12.096], [4.292, 5.25, 9.645], [3.86, 3.095, 8.278], [1.38, 1.75, 6.85], [6.755, 5.609, 5.397], [2.358, 3.478, 12.411], [4.691, 7.884, 9.602], [10.026, 8.776, 5.404], [5.055, 3.831, 6.138], [5.405, 3.811, 11.507], [8.427, 1.435, 10.262], [8.08, 2.36, 7.845], [4.998, 7.918, 11.185], [9.46, 5.574, 11.608], [6.603, 5.945, 14.201], [10.437, 7.407, 7.602], [0.182, 2.56, 11.063], [5.292, 5.45, 6.071], [2.692, 6.386, 6.422], [2.715, 0.953, 9.569], [8.342, 5.941, 9.031], [5.607, 6.392, 11.592], [9.601, 5.648, 9.973], [0.071, 2.704, 6.763], [8.96, 0.892, 5.786], [1.903, 4.207, 9.847], [0.667, 9.544, 11.118], [0.395, 4.953, 12.065], [2.44, 7.864, 13.106], [9.948, 10.167, 6.254], [8.339, 5.241, 7.59], [8.464, 3.611, 5.572], [7.352, 1.662, 9.088], [8.626, 1.863, 12.852], [1.216, 8.582, 12.298], [5.778, 1.096, 11.594], [4.161, 2.634, 6.756], [5.199, 0.071, 7.905], [8.218, 5.172, 5.971], [0.951, 0.298, 6.252], [2.693, 2.35, 6.084], [10.4, 7.28, 5.972], [2.547, 5.174, 7.515], [3.906, 0.121, 8.883], [10.436, 8.676, 9.949], [8.208, 7.57, 8.871], [5.4, 6.366, 7.438], [3.919, 6.022, 5.388], [6.625, 0.3, 8.612], [1.715, 1.569, 8.413], [3.542, 2.011, 10.514], [4.995, 1.237, 6.779], [9.597, 8.398, 8.602], [3.162, 4.442, 8.843], [3.12, 7.67, 7.316], [1.366, 6.71, 5.57], [5.629, 5.129, 10.525], [3.479, 2.241, 17.562], [2.274, 9.292, 22.145], [2.275, 5.795, 22.149], [8.257, 4.587, 11.934], [4.868, 1.914, 15.319], [2.272, 2.292, 22.146], [7.17, 9.445, 16.312], [8.786, 5.366, 17.586], [9.939, 0.549, 18.008], [2.925, 7.208, 17.057], [0.793, 2.248, 18.489], [3.344, 0.116, 16.119], [4.898, -0.012, 14.11], [4.679, 4.045, 20.136], [5.888, 9.308, 18.441], [9.928, 4.05, 20.135], [3.424, 7.543, 21.721], [0.571, 9.216, 18.538], [8.621, 9.595, 17.738], [9.932, 7.542, 20.136], [0.454, 2.43, 14.673], [3.421, 0.543, 21.718], [7.199, 0.545, 20.332], [10.325, 4.145, 17.959], [0.838, 9.293, 20.616], [6.089, 5.794, 20.62], [1.737, 8.853, 16.921], [9.484, 7.404, 17.888], [9.925, 0.549, 20.133], [1.954, 4.045, 20.331], [9.965, 9.297, 22.084], [9.963, 2.297, 22.086], [5.523, 5.764, 18.176], [9.966, 5.794, 22.091], [5.848, 2.308, 18.585], [10.657, 7.753, 16.417], [9.031, 2.156, 15.018], [4.731, 3.77, 18.027], [7.203, 4.046, 20.33], [1.191, 4.06, 16.499], [8.228, 3.956, 15.028], [7.66, 7.482, 16.78], [4.675, 0.544, 20.136], [7.526, 5.794, 22.149], [4.716, 9.295, 22.093], [0.766, 0.279, 16.519], [7.252, 7.347, 12.996], [8.67, 0.545, 21.717], [0.555, 5.895, 18.567], [4.716, 5.792, 22.089], [8.675, 7.544, 21.72], [1.958, 7.544, 20.33], [3.421, 4.042, 21.72], [7.522, 2.296, 22.147], [7.206, 7.543, 20.332], [6.085, 2.296, 20.619], [7.524, 9.293, 22.146], [4.536, 0.417, 18.081], [8.152, 0.373, 15.219], [6.086, 9.293, 20.62], [9.252, 2.262, 17.068], [5.861, 0.643, 16.578], [0.836, 2.295, 20.616], [5.063, 8.576, 16.013], [8.673, 4.045, 21.719], [1.95, 0.544, 20.329], [1.711, 2.102, 16.317], [0.838, 5.795, 20.62], [3.295, 9.346, 18.335], [4.556, 7.688, 17.953], [4.681, 7.55, 20.138], [4.712, 2.294, 22.088], [2.245, 6.379, 13.6], [7.103, 5.431, 16.295], [1.72, 4.377, 14.16], [6.91, 3.999, 13.334], [6.27, 2.145, 14.048], [3.094, 2.778, 14.968], [6.864, 0.225, 13.143], [2.782, 8.765, 14.484], [5.509, 3.75, 16.203], [7.282, 8.767, 14.269]]}, "notes_on_the_results": {"known_limit": "Where our DFT code holds a lanthanide's 4f shell in the core, it uses pslibrary's PAW files with an added f projector. That projector was set by agreement with VASP, so a repeat in VASP isn't wholly independent. "}, "run_times": ["melt and quench of 2 cells with the learned potential PET-MAD, 64 runs (154 atoms): 1,906 to 5,126 s each on 4 vCPUs (AMD EPYC, Intel Xeon).", "r²SCAN relaxation in our DFT code, 128 runs (154 atoms): 114 to 823 s each on 16 vCPUs (AMD EPYC, Intel Xeon).", "HSE06 single point in our DFT code, 4 runs (154 atoms): 477 to 564 s each on 16 vCPUs (AMD EPYC)."]}